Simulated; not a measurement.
{"formula": "RbBiCr2O8", "space_group": "Pnna", "property": "orbital make-up of the electronic states", "method": {"name": "r²SCAN, with Löwdin's projections of the states", "program": "our DFT code", "known_error": "In our tests on 61 crystals, our DFT code and VASP agreed within 0.05 eV on a centre and 1 point on a share nine times in ten, but another choice of orbitals often changes a share by 10 to 60% of itself, and typically moves a centre by 0.1 eV, or by 0.3 for an early metal's d and 0.7 for a metal's p."}, "notes": ["Our DFT code projects the states on free atoms' orbitals, made orthogonal by Löwdin's method, and our own script averages over energy, so counts and shares are approximate.", "A shell's centre is the mean energy of the middle 80% of its filled states, over all its element's atoms, and its marks are the means around their 10% and 90% points. Its count includes its share of the bonds, so a formally empty shell has one too.", "What a shell has below the lowest energy that is counted, as in the 2s bands of N, O and F, is left out, so its count can be short.", "Energies are from the valence-band top, and states are counted down to −12 eV, or −17 for Rb 4p and Bi 6s. A shell may have gaps between its marks, so its centre is a mean and needn't be a level. Weight in a distant band can pull a mark far out, and the centre too.", "The shares of the highest filled and the lowest empty state are means over any states that are degenerate with them. Those within 0.3 eV can differ, since a flatter band nearby can outweigh that state.", "The rest of the states lies in shells that aren't named, such as most elements' outer s, or in no orbital, as between the atoms. Most metals' empty p shells aren't projected on, so their neighbours' counts and shares take in part of that weight.", "These states are calculated without spin–orbit coupling, which would split Bi 6p and Rb 4p.", "The remaining notes are on the crystal's structure and ground state.", "With spin–orbit coupling a gap in r²SCAN is usually too narrow, so it needn't be nearer the real one than the gap without."], "caution": "The crystal's structure or ground state is in some doubt; see the notes after the results.", "structure": {"cell": {"a": 10.056, "b": 13.079, "c": 5.707}, "sites": [["Rb", "4d", 0.0797, 0.25, 0.25], ["Bi", "4c", 0.25, 0, 0.7067], ["Cr", "8e", 0.0846, 0.5849, 0.2668], ["O", "8e", 0.0752, 0.1138, 0.7919], ["O", "8e", 0.0993, 0.0324, 0.315], ["O", "8e", 0.1547, 0.6531, 0.0633], ["O", "8e", 0.1597, 0.6007, 0.5278]], "relaxed_in": "r²SCAN", "starting_structure": "a measured one from the Crystallography Open Database"}, "values": {"filled_shells": {"Rb 4p": {"electrons_per_atom": 6.0, "centre_eV": -7.98, "lower_mark_eV": -8.0, "upper_mark_eV": -7.9}, "Bi 6s": {"electrons_per_atom": 1.7, "centre_eV": -7.49, "lower_mark_eV": -9.0, "upper_mark_eV": -0.8}, "Bi 6p": {"electrons_per_atom": 1.1, "centre_eV": -3.72, "lower_mark_eV": -4.7, "upper_mark_eV": -1.0}, "Cr 3d": {"electrons_per_atom": 3.9, "centre_eV": -3.64, "lower_mark_eV": -4.6, "upper_mark_eV": -2.5}, "O 2p": {"electrons_per_atom": 4.7, "centre_eV": -2.11, "lower_mark_eV": -4.2, "upper_mark_eV": -0.5}}, "shares_within_0.3_eV_of_the_valence_band_top_percent": {"O 2p": 84, "Bi 6s": 9, "Cr 3d": 3, "Bi 6p": 2, "the rest": 3}, "shares_within_0.3_eV_of_the_conduction_band_bottom_percent": {"Cr 3d": 54, "O 2p": 29, "Bi 6p": 11, "the rest": 5}, "shares_of_the_highest_filled_state_percent": {"O 2p": 77, "Bi 6s": 16, "Cr 3d": 1, "Bi 6p": 1, "the rest": 4}, "shares_of_the_lowest_empty_state_percent": {"Cr 3d": 55, "O 2p": 24, "Bi 6p": 16, "the rest": 4}}, "ground_state": {"method": "r²SCAN", "program": "our DFT code", "energy_above_hull_meV_per_atom": 0, "magnetic_order": "none"}, "notes_on_the_results": {"notes": ["The highest energy at which Rb 4p holds most of the states is −7.91 eV, and the next band begins 3.10 eV above that.", "The remaining notes are on the crystal's structure and ground state.", "The ground state's band edges weren't searched for again with spin–orbit coupling, so its gap with that may be too wide.", "Without spin–orbit coupling, a wide gap in r²SCAN of an oxide of Bi is typically within about 10% of the measured edge of absorption."]}, "run_times": {"this_property": ["Our DFT code, r²SCAN single point with density of states (48 atoms, 45 k-points, 300-point k-mesh for the density of states): 2.1 min on 16 vCPUs (AMD EPYC)."]}}